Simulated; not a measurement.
{"material": "amorphous Si₅₃Al₄₇ oxynitride with 7% N", "nominal_atomic_percent": {"Al": 17.37, "N": 4.41, "O": 58.62, "Si": 19.59}, "how_its_cells_were_made": "The learned potential PET-MAD-S 1.6 cooled 6 melts of about 101 atoms (starting temperature 3800 to 4300 K) at 84 to 95 K/ps, with its pressure corrected to DFT's, to 45% of their starting temperature, and then to 300 K in a few ps. VASP, in r²SCAN+rVV10 without spin, then relaxed each glass's atoms and volume at 0 K. Springs kept the hot anions from pairing. So fast a quench leaves more disorder than a real glass has, and the composition may really crystallise or unmix.", "cells": 6, "density": {"method": "The volume that VASP's r²SCAN+rVV10 gave after the learned potential's quench.", "known_error": "It was 4% from the measured density (root mean square) in 45 oxide glasses and dense films.", "g_per_cm3": 2.67}, "thermal_conductivity": {"method": "Calculated by the harmonic theory of Allen and Feldman, in r²SCAN+rVV10 without spin, by our plane-wave PAW DFT code. That relaxed each cell's atoms again at its volume, to 0.003 eV/Å, and found its force constants by perturbation theory, at 500 eV and Γ. They were interpolated to 4×4×4 wavevectors, with the long-ranged forces of the Born charges. A mode's diffusivity sums its couplings to the others by the heat flux, and we gave that sum's delta function a Gaussian's standard deviation of 1.5 to 1.6 meV, which is four spacings of the lower half of the modes. The modes have Bose–Einstein statistics, and the structure is frozen at every temperature. Anharmonicity, the long free paths of sound waves, any electrons' heat and a film's interfaces are left out.", "known_error": "It usually reads low, and it failed its check on films. For about 55 bulk oxide glasses at room temperature, it gave a median 0.8 of the measured value, and 0.65 to 1.1 for eight in ten. About a quarter of those were measured as diffusivities, which we multiplied by our own heat capacities. For 19 oxide and nitride films the median was 0.8 too, but that range was 0.5 to 1.6, and it predicted the changes between one laboratory's films no better than assuming none. In–Zn and In–Ga–Zn oxides read 0.45 to 0.75, and no oxide of Hf or Zr could be checked. Other temperatures are nearly unchecked, and the cold values can be much lower still, as Si₃N₄'s was at 100 K.", "numerical_tests": "In tests on three to fourteen oxide cells each, other k-points, a higher cutoff or HSE06 moved the value at 300 K by under 2%. Twice the atoms moved Al₂O₃'s by 2%, and SiO₂'s by −1 ± 8%. VASP's force constants, with our own sum, agreed within 3% in two cells.", "at_300_k_w_per_m_k": 1.08, "its_standard_error_over_the_cells": 0.02, "by_cell_at_300_k_w_per_m_k": {"1": 1.06, "2": 1.06, "3": 1.06, "4": 1.03, "5": 1.13, "6": 1.13}, "thermal_diffusivity_at_300_k_mm2_per_s": 0.534, "by_temperature_w_per_m_k": {"100 K": 0.472, "150 K": 0.699, "200 K": 0.865, "250 K": 0.987, "300 K": 1.08, "400 K": 1.2, "500 K": 1.27, "600 K": 1.32}}, "minimum_thermal_conductivity": {"method": "Cahill and Pohl's formula, for comparison, with the speeds of sound from Voigt's averages of VASP's r²SCAN+rVV10 elastic constants. For those a learned potential proposed how the ions follow a strain.", "known_error": "For about 75 oxides and nitrides, the value at 300 K was a median 1.0 times the measured one, and 0.7 to 1.6 for eight in ten. Such cells' Young's moduli average about a fifth under the measured ones, so the speeds are probably a tenth low.", "longitudinal_and_transverse_speeds_km_per_s": [6.97, 4.03], "at_300_k_w_per_m_k": 1.3, "at_high_temperature_w_per_m_k": 1.5}, "thermodynamics": {"method": "Our harmonic sums over the same r²SCAN+rVV10 modes of our DFT code, at constant volume.", "known_error": "They weren't checked against measurements. They leave out anharmonicity, expansion, the glass transition and the configurational entropy.", "heat_capacity_j_per_g_k": {"100 K": 0.244, "150 K": 0.405, "200 K": 0.544, "250 K": 0.66, "300 K": 0.756, "400 K": 0.897, "500 K": 0.989, "600 K": 1.05}, "vibrational_entropy_at_300_k_j_per_k_and_mole_of_atoms": 13.5, "zero_point_energy_mev_per_atom": 99.1}, "vibrations": {"method": "Our sums over the same harmonic r²SCAN+rVV10 modes and Allen–Feldman diffusivities of our DFT code, with the cells pooled. A participation ratio is 1 where all atoms share a mode's energy equally.", "known_error": "They weren't checked against measurements. In four cells of various glasses, VASP's wavenumbers agreed within about 5 cm⁻¹ (root mean square). So small a cell describes the lowest band poorly, and overstates a localised mode's participation ratio.", "columns": ["per cent of the modes", "their mean diffusivity in mm²/s", "per cent of the conductivity at 300 K", "their mean participation ratio at Γ", "per cent of the infrared intensity at Γ, by the Born charges of every cell"], "by_wavenumber_per_cm": {"0 to 100": [3.7, 1.058, 12.0, 0.41, 0.2], "100 to 200": [11.6, 0.743, 25.3, 0.49, 1.1], "200 to 300": [13.3, 0.621, 22.4, 0.47, 2.7], "300 to 400": [13.8, 0.503, 17.0, 0.48, 6.4], "400 to 500": [10.9, 0.399, 9.2, 0.46, 9.5], "500 to 600": [8.4, 0.36, 5.4, 0.38, 6.7], "600 to 700": [8.1, 0.337, 4.0, 0.33, 9.4], "700 to 800": [7.8, 0.249, 2.2, 0.28, 11.1], "800 to 900": [5.9, 0.186, 1.0, 0.16, 13.6], "900 to 1000": [4.0, 0.113, 0.3, 0.1, 7.9], "1000 to 1100": [6.5, 0.176, 0.6, 0.15, 18.2], "1100 to 1200": [5.0, 0.262, 0.5, 0.13, 11.8], "1200 to 1300": [0.9, 0.24, 0.1, 0.06, 1.4]}}, "dielectric_response": {"method": "Perturbation theory in r²SCAN+rVV10 by our DFT code, on a shifted 2×2×2 mesh, with the ions' part from the harmonic modes at Γ. One soft mode can dominate that part in a cell, so these are medians over every cell.", "known_error": "These weren't themselves checked against measurements. In 356 oxide cells both constants were a median 2% above those of a method in VASP, whose static constant erred by about 25% against measured oxides. That one was 1.6 to 1.8 times too high for five of nine films with much La or Zr, and only 0.4 to 0.6 of the four highest measured constants, those of Nb₂O₅, SrTa₂O₆, LaLuO₃ and a bismuth borate.", "electronic_dielectric_constant": 2.55, "static_dielectric_constant": 5.96, "mean_born_charges_e": {"Al": 2.75, "N": -2.01, "O": -1.72, "Si": 3.17}}, "run_times": ["r²SCAN+rVV10 relaxation, perturbation theory with a field and Allen–Feldman sums in our DFT code, 6 runs (100 to 103 atoms): 336 to 417 s each on 16 vCPUs (AMD EPYC)."]}